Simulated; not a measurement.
{"material": "amorphous SnO₂ on 4H-SiC", "family": "amorphous insulators on GaN and silicon carbide", "design": {"channel": "4H-SiC", "host": "Sn", "guest": null, "share": 0.4, "nitrogen": 0}, "what": "one cell of amorphous SnO₂", "formula": "Sn37O74", "method": "Quenched from the melt with the learned potential PET-MAD, which also gave the vibrations, and relaxed with its cell in r²SCAN (our DFT code). The gap with vibrations is from one snapshot, so its difference from the gap at rest is noisy. A gap is at Γ. It passes over one filled level for every 20 anions, and up to as many empty ones that are spread over fewer than ten atoms. The optical permittivity is from r²SCAN in VASP.", "check_against_measurements": {"summary": "Barriers for holes were compared with 18 photoemission values from three groups, mostly of simple oxides on GaN. A change of insulator within one group's values was 0.63 eV off, against 1.03 eV for predicting no change, but among the metal oxides alone it was hardly better than predicting no change. Barriers for electrons failed the same check (1.6 eV off, no better than no change), and oxynitrides, the interface's own dipole and the other properties are unchecked.", "properties": {"barrier for holes": {"bar": "missed, with an error in a change of 0.63 eV, where 0.5 was allowed and predicting no change gives 1.03", "least_change_taken_as_resolved": "0.65 eV"}}, "failed": {"barrier for electrons": "an error in a change of 1.63 eV, against a bar of 0.50 and 1.60 for predicting no change"}}, "known_limit": "Against 12 measured cases on GaN and SiC, ten of this method's conduction edges were within about 0.8 eV, as often high as low. MgO's was about 3 eV too low, and that of an oxide of Al and Ti 1.5 eV too high. So a change in the barrier for electrons between insulators was no better than predicting none.", "caveats": ["By our own rule, a cell is partly crystallised if its cations' strongest Bragg peak is over half a perfect crystal's. Glassy ones have 0.15 to 0.4 of it, and some lie between.", "The hybrid's gaps of these glasses can miss those of real films by about 2 eV either way. Silica's is 9.9 eV against a measured 8.9 (Afanas'ev and Stesmans, 2000), and MgO's barriers on GaN are 2.3 eV for holes and 0.1 for electrons, against a measured 1.2 and 2.8 (Supardan and colleagues, 2019)."], "quench_ps": 14.4, "partly_crystallised": false, "density_g_cm3": 6.073, "optical_permittivity_zz": 4.227, "gap_ev": {"r2scan": 1.251, "hse06": 2.252, "dielectric_dependent_pbe0": 2.856, "dielectric_dependent_pbe0_with_vibrations": 2.727}, "cations": {"Sn": {"anions_around": 5.622, "median_bond_angstrom": 2.076}}, "largest_force_left_ev_angstrom": 0.031, "structure_from_learned_potential": {"lattice_angstrom": [[11.523, 0.0, 0.0], [0.0, 11.523, 0.0], [0.0, 0.0, 11.523]], "sites_fractional": [["O", 0.0826, 0.7781, 0.7427], ["O", 0.5802, 0.9617, 0.3569], ["O", 0.7706, 0.2245, 0.7585], ["Sn", 0.2664, 0.1171, 0.2229], ["O", 0.84, 0.2509, 0.5152], ["Sn", 0.6901, 0.2385, 0.5999], ["Sn", 0.509, 0.4814, 0.0297], ["O", 0.3613, 0.4333, 0.9626], ["O", 0.7399, 0.6051, 0.5466], ["O", 0.8587, 0.4674, 0.8399], ["O", 0.9432, 0.0734, 0.026], ["O", 0.0183, 0.1659, 0.7795], ["O", 0.1229, 0.8385, 0.9919], ["O", 0.9134, 0.9172, 0.8842], ["O", 0.5505, 0.8173, 0.1145], ["Sn", 0.6315, 0.7748, 0.7457], ["Sn", 0.5239, 0.1646, 0.0951], ["Sn", 0.1071, 0.7177, 0.5773], ["O", 0.5328, 0.6605, 0.6576], ["Sn", 0.8625, 0.0954, 0.8581], ["O", 0.2101, 0.4264, 0.1465], ["Sn", 0.4576, 0.2261, 0.3888], ["Sn", 0.7623, 0.7586, 0.467], ["Sn", 0.0291, 0.4124, 0.8257], ["O", 0.5983, 0.7255, 0.4015], ["O", 0.0462, 0.9056, 0.2269], ["O", 0.2715, 0.2155, 0.3734], ["O", 0.8219, 0.2428, 0.9728], ["Sn", 0.3441, 0.8993, 0.6905], ["O", 0.4178, 0.1023, 0.5064], ["O", 0.8213, 0.8588, 0.1069], ["O", 0.3653, 0.0683, 0.7713], ["Sn", 0.2267, 0.0934, 0.4944], ["O", 0.2854, 0.9425, 0.1502], ["O", 0.4397, 0.1102, 0.2457], ["O", 0.1721, 0.2084, 0.6173], ["Sn", 0.7147, 0.3428, 0.8766], ["O", 0.9377, 0.8151, 0.557], ["Sn", 0.5282, 0.8203, 0.2758], ["O", 0.8642, 0.1631, 0.2682], ["O", 0.8049, 0.9319, 0.3802], ["Sn", 0.4281, 0.7069, 0.5049], ["O", 0.6993, 0.0125, 0.8878], ["O", 0.6831, 0.1063, 0.4797], ["O", 0.0471, 0.3226, 0.9745], ["Sn", 0.2942, 0.9534, 0.9806], ["Sn", 0.9196, 0.8592, 0.7246], ["Sn", 0.5461, 0.482, 0.6016], ["Sn", 0.9515, 0.2274, 0.1045], ["O", 0.588, 0.1123, 0.6717], ["O", 0.659, 0.0497, 0.1325], ["O", 0.962, 0.3594, 0.6676], ["Sn", 0.8267, 0.5503, 0.6855], ["O", 0.6379, 0.7702, 0.9132], ["Sn", 0.2141, 0.8349, 0.2766], ["Sn", 0.2184, 0.3042, 0.0286], ["O", 0.3449, 0.1966, 0.0742], ["O", 0.5587, 0.555, 0.1733], ["O", 0.9469, 0.487, 0.4175], ["O", 0.1621, 0.4464, 0.7003], ["O", 0.3735, 0.7725, 0.3378], ["O", 0.6947, 0.4221, 0.6792], ["O", 0.2806, 0.751, 0.6], ["O", 0.1673, 0.671, 0.25], ["Sn", 0.8887, 0.3275, 0.3569], ["Sn", 0.1999, 0.1368, 0.7751], ["O", 0.0382, 0.0576, 0.4809], ["O", 0.746, 0.429, 0.3453], ["O", 0.8768, 0.027, 0.6857], ["O", 0.4663, 0.0135, 0.9865], ["O", 0.4424, 0.3764, 0.3118], ["Sn", 0.9774, 0.9039, 0.0567], ["O", 0.2325, 0.9953, 0.3499], ["Sn", 0.1471, 0.5738, 0.0953], ["Sn", 0.0676, 0.4431, 0.5466], ["O", 0.2046, 0.9877, 0.639], ["O", 0.3061, 0.8425, 0.8504], ["O", 0.1402, 0.5849, 0.4669], ["O", 0.9849, 0.5946, 0.1492], ["O", 0.9904, 0.5847, 0.639], ["O", 0.3085, 0.6186, 0.7845], ["O", 0.2705, 0.671, 0.0282], ["Sn", 0.1923, 0.7066, 0.8758], ["O", 0.5662, 0.3244, 0.5131], ["O", 0.6846, 0.8617, 0.5931], ["Sn", 0.5678, 0.9939, 0.5379], ["O", 0.805, 0.7214, 0.7458], ["Sn", 0.3148, 0.4499, 0.7908], ["O", 0.4394, 0.8784, 0.5409], ["O", 0.5149, 0.9079, 0.7491], ["O", 0.1827, 0.0708, 0.932], ["O", 0.4378, 0.5412, 0.4826], ["O", 0.6233, 0.4841, 0.9036], ["Sn", 0.6759, 0.8974, 0.0243], ["Sn", 0.6023, 0.4081, 0.2654], ["Sn", 0.9825, 0.1836, 0.5999], ["Sn", 0.9753, 0.914, 0.3938], ["O", 0.1, 0.5526, 0.9147], ["Sn", 0.7154, 0.0743, 0.3048], ["O", 0.6178, 0.2216, 0.2949], ["O", 0.5787, 0.3348, 0.1029], ["O", 0.57, 0.2191, 0.9185], ["O", 0.4498, 0.3936, 0.711], ["O", 0.2354, 0.2961, 0.8498], ["O", 0.0441, 0.2925, 0.4574], ["Sn", 0.0111, 0.611, 0.3178], ["O", 0.9492, 0.3649, 0.2007], ["O", 0.118, 0.8164, 0.429], ["Sn", 0.5359, 0.0712, 0.8308], ["O", 0.8981, 0.7356, 0.3565], ["O", 0.1288, 0.1879, 0.1432]]}, "structure_after_r2scan": {"lattice_angstrom": [[11.377, -0.01, -0.11], [-0.01, 11.546, 0.084], [-0.11, 0.084, 11.609]], "sites_fractional": [["O", 0.0892, 0.7878, 0.7411], ["O", 0.5774, 0.9659, 0.3578], ["O", 0.7667, 0.2257, 0.7606], ["Sn", 0.2672, 0.1099, 0.2203], ["O", 0.8416, 0.2536, 0.5172], ["Sn", 0.6904, 0.2382, 0.5996], ["Sn", 0.5064, 0.4848, 0.0342], ["O", 0.3563, 0.4357, 0.9678], ["O", 0.7497, 0.6064, 0.5501], ["O", 0.8521, 0.4684, 0.8517], ["O", 0.9426, 0.0766, 0.0255], ["O", 0.013, 0.2068, 0.7802], ["O", 0.1195, 0.8276, 0.9932], ["O", 0.913, 0.9259, 0.8783], ["O", 0.5515, 0.8192, 0.1166], ["Sn", 0.6367, 0.7741, 0.7479], ["Sn", 0.5196, 0.1644, 0.0868], ["Sn", 0.1143, 0.7262, 0.5743], ["O", 0.5363, 0.6592, 0.6609], ["Sn", 0.8626, 0.1044, 0.8595], ["O", 0.2117, 0.4293, 0.1537], ["Sn", 0.4537, 0.2271, 0.3891], ["Sn", 0.7714, 0.7602, 0.4736], ["Sn", 0.0162, 0.3961, 0.8277], ["O", 0.6059, 0.7293, 0.4046], ["O", 0.0488, 0.9071, 0.2202], ["O", 0.2674, 0.2075, 0.3717], ["O", 0.8184, 0.248, 0.9746], ["Sn", 0.3456, 0.8914, 0.6895], ["O", 0.4205, 0.0999, 0.5049], ["O", 0.8217, 0.8605, 0.1019], ["O", 0.3571, 0.0634, 0.7701], ["Sn", 0.2316, 0.0805, 0.4907], ["O", 0.2878, 0.9394, 0.1437], ["O", 0.4415, 0.1181, 0.242], ["O", 0.1704, 0.1853, 0.6195], ["Sn", 0.7093, 0.3479, 0.8739], ["O", 0.9387, 0.8263, 0.5549], ["Sn", 0.5342, 0.8228, 0.2771], ["O", 0.863, 0.166, 0.2697], ["O", 0.8043, 0.9315, 0.372], ["Sn", 0.4358, 0.707, 0.5029], ["O", 0.6994, 0.0186, 0.8882], ["O", 0.6939, 0.1006, 0.487], ["O", 0.047, 0.3225, 0.9834], ["Sn", 0.2932, 0.9455, 0.9748], ["Sn", 0.9264, 0.8628, 0.723], ["Sn", 0.5393, 0.4785, 0.6094], ["Sn", 0.9485, 0.2281, 0.1088], ["O", 0.5861, 0.1124, 0.6708], ["O", 0.6574, 0.0549, 0.1339], ["O", 0.9328, 0.3985, 0.6632], ["Sn", 0.8355, 0.5484, 0.6885], ["O", 0.64, 0.7741, 0.9144], ["Sn", 0.2179, 0.832, 0.2717], ["Sn", 0.2188, 0.309, 0.0387], ["O", 0.3391, 0.1868, 0.0645], ["O", 0.5582, 0.5555, 0.1764], ["O", 0.9479, 0.4898, 0.416], ["O", 0.1519, 0.4184, 0.7058], ["O", 0.3792, 0.7705, 0.336], ["O", 0.6884, 0.423, 0.6878], ["O", 0.2896, 0.7419, 0.5993], ["O", 0.1726, 0.67, 0.2457], ["Sn", 0.8908, 0.3305, 0.3588], ["Sn", 0.198, 0.145, 0.7837], ["O", 0.0405, 0.0584, 0.4645], ["O", 0.748, 0.4314, 0.3418], ["O", 0.9035, 0.0392, 0.6858], ["O", 0.467, 0.0099, 0.9819], ["O", 0.4366, 0.3774, 0.3117], ["Sn", 0.9776, 0.9055, 0.0504], ["O", 0.2435, 0.9873, 0.3452], ["Sn", 0.1429, 0.5728, 0.0938], ["Sn", 0.0622, 0.4545, 0.5526], ["O", 0.206, 0.9619, 0.6162], ["O", 0.3091, 0.8328, 0.8496], ["O", 0.1441, 0.5874, 0.4671], ["O", 0.9825, 0.5948, 0.1526], ["O", 0.0011, 0.6035, 0.6377], ["O", 0.2928, 0.6113, 0.776], ["O", 0.2708, 0.6638, 0.0236], ["Sn", 0.1863, 0.7004, 0.8737], ["O", 0.5611, 0.3242, 0.5185], ["O", 0.6919, 0.8632, 0.5977], ["Sn", 0.5712, 0.9927, 0.5392], ["O", 0.813, 0.7229, 0.7492], ["Sn", 0.3055, 0.4457, 0.7968], ["O", 0.4442, 0.8761, 0.5411], ["O", 0.5168, 0.9077, 0.7487], ["O", 0.1674, 0.0497, 0.9198], ["O", 0.4442, 0.542, 0.4808], ["O", 0.6121, 0.4848, 0.9043], ["Sn", 0.6724, 0.9028, 0.0237], ["Sn", 0.5992, 0.4068, 0.2686], ["Sn", 0.986, 0.174, 0.5899], ["Sn", 0.9768, 0.9138, 0.3832], ["O", 0.0946, 0.5449, 0.913], ["Sn", 0.7136, 0.0775, 0.3084], ["O", 0.6196, 0.2258, 0.3112], ["O", 0.5722, 0.3335, 0.1066], ["O", 0.5637, 0.2206, 0.9152], ["O", 0.4347, 0.3899, 0.7095], ["O", 0.2427, 0.2896, 0.8629], ["O", 0.0472, 0.2988, 0.4713], ["Sn", 0.017, 0.6136, 0.3191], ["O", 0.9552, 0.3635, 0.2053], ["O", 0.12, 0.8149, 0.4219], ["Sn", 0.5329, 0.0724, 0.8272], ["O", 0.9016, 0.7364, 0.3576], ["O", 0.1284, 0.1853, 0.1457]]}, "run_times": ["r²SCAN and HSE06 on the channel's crystal in our DFT code (8 atoms): 8 s on 16 vCPUs (Intel Xeon).", "melt, quench and vibrations of the glass with PET-MAD, 6 runs (111 atoms): 838 to 2,584 s each on 4 vCPUs (AMD EPYC, Intel Xeon).", "r²SCAN relaxation of the glass in our DFT code, 6 runs (111 atoms): 96 to 337 s each on 16 vCPUs (AMD EPYC).", "levels of the glass in our DFT code, once with HSE06 and twice with dielectric-dependent PBE0, 6 runs (111 atoms): 281 to 1,157 s each on 16 vCPUs (AMD EPYC, Intel Xeon).", "melt and quench of the insulator on the channel with PET-MAD, 10 runs (282 atoms): 877 to 2,039 s each on 16 vCPUs (AMD EPYC, Intel Xeon).", "r²SCAN relaxation of the stack in our DFT code, 10 runs (378 atoms): 220 to 1,164 s each on 16 vCPUs (AMD EPYC, Intel Xeon)."]}